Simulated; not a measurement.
{"formula": "Ge3N4", "space_group": "P31c", "property": "point defect", "of": {"defect": "Si on N's site", "site": ["N", "6c", 0.0032, 0.6835, 0.0428]}, "method": {"name": "HSE06 supercell at one k-point, with the atoms held where r²SCAN left them after a search in PBEsol, and corrected for its size", "program": "VASP 6.6.1, with our DFT code for the band gap and the permittivities, and pydefect 0.10.1 for the correction", "known_error": "Only two deep acceptors' levels were checked, which were 0.06 and 0.13 eV deeper than measured."}, "notes": ["The remaining notes are on the crystal's structure and ground state.", "The gap in r²SCAN is typically 20 to 30% too narrow, by our tests."], "caution": "Some of these results are doubtful; see the notes after them.", "structure": {"cell": {"a": 8.215, "c": 5.94}, "sites": [["Ge", "6c", 0.0823, 0.5115, 0], ["Ge", "6c", 0.0859, 0.8326, 0.2963], ["N", "2a", 0, 0, 0.2972], ["N", "2b", "1/3", "2/3", 0.9391], ["N", "6c", 0.0032, 0.6835, 0.0428], ["N", "6c", 0.0447, 0.3884, 0.2722]], "relaxed_in": "r²SCAN", "starting_structure": "a calculated one from the Materials Project"}, "values": {"host_band_gap_eV": 3.8, "stable_charges": [3, 1, 0, -1], "further_charges_may_be_stable": true, "transition_levels": [{"charges": "+3/+1", "above_valence_band_eV": 1.15, "below_conduction_band_eV": 2.64}, {"charges": "+1/0", "above_valence_band_eV": 2.12, "below_conduction_band_eV": 1.68}, {"charges": "0/-1", "above_valence_band_eV": 2.21, "below_conduction_band_eV": 1.58}]}, "ground_state": {"method": "r²SCAN", "program": "our DFT code", "energy_above_hull_meV_per_atom": 0, "magnetic_order": "none"}, "notes_on_the_results": {"notes": ["Charges from +3 to −1 were calculated, in a supercell of 84 atoms whose images lie 10.1 Å apart. There, at one mean-value k-point, away from Γ, VASP relaxed 19 defect structures with PBEsol, and then, with r²SCAN, the best at each charge that the defect held. A relaxation stops, often at its first step in the second functional, once it is predicted to gain under 4 meV more in the first or 8 meV in the second, and that gain is counted. One that runs out of steps may have up to 50 meV left. The size correction (after Kumagai and Oba) uses a static permittivity of 9.1 to 9.2 by axis. Of three sites it is on the one that is lowest at a charge of −1, by 0.77 and 1.52 eV in PBEsol. Its other charges were started only there, and on another site its levels may differ. Of the four sites that N has, only three were calculated.", "VASP then ran HSE06 on five of the defect's structures and on the perfect cell, with the atoms held. Those are the states that were stable in r²SCAN or might become so, and the hybrid hasn't tested any other charge. The valence-band top is the perfect cell's highest level, moved by r²SCAN's step from its k-point to the true top, and the gap of 3.8 eV is HSE06's by our DFT code.", "As the Fermi level rises through the gap, the defect's charge goes from +3 to +1, then 0, then −1. (+3/+1) lies 1.15 eV above the valence-band top and 2.64 eV below the conduction-band bottom. It takes more than one electron at once (negative U), and there the charge +2 lies 0.21 eV higher. (+1/0) lies 2.12 eV above the valence-band top and 1.68 eV below the conduction-band bottom. (0/−1) lies 2.21 eV above the valence-band top and 1.58 eV below the conduction-band bottom.", "Counting from the valence-band top, the study from r²SCAN's energies, in the same gap, has (+3/+1) at 1.19 eV; (+1/0) at 2.08 eV; (0/−1) at 2.24 eV.", "At a charge of −1, it has 3 Ge at 2.22 to 2.31 Å, where N had 3 Ge at 1.84 Å, and lies 1.1 Å off the site. At a charge of 0, with one unpaired electron and 54% of the atoms' spin on one Si and one N, it has 3 Ge at 2.22 to 2.28 Å and 1 N at 2.32 Å, where N had 3 Ge at 1.84 Å, and lies 1.0 Å off the site. At a charge of +1, it has 1 N at 1.94 Å and 2 Ge at 2.28 Å, where N had 3 Ge at 1.84 Å (of which 1 Ge is now 2.39 Å away), and lies 1.1 Å off the site. At a charge of +3, it has 3 N at 1.92 to 2.26 Å, where N had 3 Ge at 1.84 Å (of which 3 Ge are now 3.69 to 4.55 Å away), and lies 3.5 Å off the site.", "No charge more positive than +3 was calculated, though it may reach one, so a level may be missing. At a charge of +3 it has moved so far that it is really an interstitial beside a vacancy. Only the nearest neighbours are listed, so longer bonds may be left out.", "The charge 0 is stable by only 0.04 eV, which is within this method's error, so it may not be stable at all. HSE06 often makes so wide a gap too narrow, by a few tenths of an eV or, in the widest, by over 2 eV, so levels may lie further from one edge or both than is given, and one just inside the true gap may be missed."]}, "run_times": {"this_property": ["Our DFT code, r²SCAN single point (28 atoms, 36 k-points): 20 s on 4 vCPUs (AMD EPYC).", "Our DFT code, HSE06 single point with band energies (28 atoms, 36 k-points, bands at 1 k-point): 1.8 min on 16 vCPUs (AMD EPYC).", "Our DFT code, r²SCAN single point with band energies (28 atoms, 80 k-points, bands at 4 k-points): 23 s on 4 vCPUs (AMD EPYC).", "Our DFT code, r²SCAN DFPT Γ-point phonons, permittivity and Born charges with their ground state (28 atoms, 80 k-points, further k-points of its own for the field's response): 2.8 min on 16 vCPUs (AMD EPYC).", "pydefect, finite-size charge corrections, 24 runs: 2 to 3 s each on 4 vCPUs (AMD EPYC), summing to 62 s.", "Its runs, timed or not, include those on the perfect crystal, and the semilocal search for the defect's structures."]}}